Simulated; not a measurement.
{"formula": "K3Ba2UO6", "space_group": "C2/m", "property": "refractive index and optical absorption", "method": {"name": "r²SCAN+U by independent particles, moved to HSE06's gap, without excitons, local fields, phonons or spin–orbit coupling", "program": "dft", "known_error": "We have no test on magnets, and in our tests on 54 other crystals with direct gaps over 1.2 eV, it missed the refractive index measured below the gap by 3% on average."}, "notes": ["In a magnet one shift for all transitions is crude, and those within an ion's own shell, which colour many such crystals, are missing. With uranium, spin–orbit coupling could lower the edge by anything from almost nothing to about 1.2 eV, and no value from this spectrum is corrected for that. If p, d or f levels of uranium form a band edge, spin–orbit coupling mixes them, which can brighten a weak or forbidden transition, though not one that parity forbids, and can shrink the spread between polarisations. r²SCAN+U misplaces the f levels of uranium, so the transitions from or to them are unreliable.", "Spin–orbit coupling, which is left out, splits a partly filled f shell, and may change the gap and this spectrum markedly.", "The onsets share the error of HSE06's gap. We have no test on such magnets, and in our tests on four magnetic dioxides of actinides HSE06 missed the measured gap by 0.3 eV on average.", "Coordinates of k are in the reciprocal axes of the conventional cell.", "The remaining notes are on the crystal's structure and ground state.", "The ground state's moments on uranium are the spins alone, without the orbital moments that spin–orbit coupling brings. The real moments on uranium, and their order, may be quite different, or they may vanish.", "In our tests on UO₂, CeO₂ and CeF₃, the gap in r²SCAN+U was about 1 to 3 eV too narrow (against the measured gaps in Chen and Kaltsoyannis, J. Phys. Chem. C 126, 11426, 2022; Lukens et al., Chemical Science, 2023; and Itoh et al., Journal of Luminescence, 2009).", "With spin–orbit coupling a gap in r²SCAN+U is usually too narrow, so it needn't be nearer the real one than the gap without.", "r²SCAN+U can choose the wrong magnetic order, or give one to a crystal that really has none."], "caution": "Some of these results are doubtful; see the notes after them.", "values": {"refractive_index_at_long_wavelengths": 1.82, "electronic_permittivity": 3.31, "refractive_index_at_589_nm": 1.85, "refractive_index_at_589_nm_by_polarisation": {"perpendicular to the ab plane": 1.81, "along a": 1.87, "along b": 1.88}, "birefringence_at_long_wavelengths": 0.061, "birefringence_at_589_nm": 0.067, "abbe_number": 34, "onset_of_direct_absorption_at_1_per_μm_eV": 3.93, "onset_above_band_gap_eV": 0.42, "onset_of_direct_absorption_at_10_per_μm_eV": 5.49, "direct_absorption_at_589_nm_per_μm": 0, "efficiency_of_an_ideal_solar_cell_0.5_μm_thick_by_direct_absorption_percent": 0.2}, "structure": {"cell": {"a": 6.572, "b": 11.421, "c": 6.562, "beta": 109.73}, "sites": [["K", "2a", 0, 0, 0], ["K", "4g", 0, 0.3416, 0], ["Ba", "4h", 0, 0.1673, 0.5], ["U", "2d", 0, 0.5, 0.5], ["O", "4i", 0.287, 0, 0.6932], ["O", "8j", 0.2039, 0.362, 0.6985]], "relaxed_in": "r²SCAN+U (U = 1 eV on uranium)", "starting_structure": "a calculated one from the Alexandria database"}, "ground_state": {"method": "r²SCAN+U", "program": "dft", "energy_above_hull_meV_per_atom": 0, "magnetic_order": "ferromagnetic", "kind_of_order_is_decided_in_this_method": false}, "notes_on_the_results": {"notes": ["Every transition is moved up by 1.06 eV, which makes the least direct gap 3.51 eV, as in HSE06. That is also its band gap.", "The transition across r²SCAN+U's least direct gap, at a point near k = (0, 0.53, 0), is forbidden or nearly so: its Kane energy 2|p|²/m is under 0.01 eV. The first transition at that point whose mean Kane energy is 1 eV or more lies 2.54 eV higher.", "Direct absorption that is under 1 per μm, but can still matter in a thick piece, begins at the least direct gap of 3.51 eV.", "Some polarisation reaches 1 per μm at 3.90 eV, but from 4.07 to 5.05 eV none does, and only at 5.23 eV do they all. The first polarisation lies at 6° from a and the last along c, 63° apart. In between, the strongest absorption falls back to 0.12 per μm, at 4.28 eV.", "Up to 11 eV, the mean ε₂, smoothed by 0.1 eV, has peaks of 2.9 at 5.9 eV, 3.6 at 7.6 eV and 3.8 at 10.2 eV.", "A weaker band lies below the main absorption, and the onset at 1 per μm may be either's.", "The remaining notes are on the crystal's structure and ground state.", "The magnetic order is undecided, since the lowest states are too close to rank with confidence.", "The gap depends on the order: in r²SCAN+U and on the same k-points, another state, with opposed spins and no net moment, has a gap that is 0.08 eV wider."]}, "run_times": {"this_property": ["HSE06 single point with band energies, 2 runs (12 atoms, 36 k-points, bands at 5 k-points, spin-polarised): 2.5 to 3.2 min each on 16 vCPUs (Intel Xeon).", "PBEsol+U single point, 2 runs (12 atoms, 18 k-points, spin-polarised): 7 to 15 s each on 4 vCPUs.", "PBEsol+U search for the lowest filling of the orbitals (12 atoms, 18 k-points, spin-polarised, light settings): 44 s on 4 vCPUs (Intel Xeon).", "r²SCAN+U single point with independent-particle optics, 2 runs (12 atoms, 192 k-points, spin-polarised): 42 s (1 k-point for the optics, 42 empty bands) and 6.5 min (68 empty bands, k·p interpolation between the k-points) on 16 vCPUs.", "Together these used 3.5 vCPU-hours."]}}